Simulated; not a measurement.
{"formula": "Zr2Pt2AlBi", "space_group": "I-42d", "property": "lattice thermal conductivity", "of": {"temperature_K": 300}, "method": {"name": "the phonons' Boltzmann equation with three-phonon, four-phonon and isotope scattering, and wave-like tunnelling between branches, on forces from r²SCAN", "program": "The DFT code, phono3py 4.13 and FourPhonon 1.3, with our own scripts for the force constants", "known_error": "In our test of r²SCAN near 300 K on 44 crystals that are bonded in three dimensions, it lay typically 13% above single crystals' measured values and 50% above polycrystals', and one in ten was off by a factor of 2."}, "notes": ["The crystal is taken as perfectly ordered, and any mixing of its elements on one kind of site, as in a solid solution, would usually lower the conductivity, and greatly if their masses differ widely.", "The conductivity is a mean over directions, for the perfect lattice as it is at 0 K, whether or not that survives to this temperature.", "The force constants were fitted to the forces in 118 randomly displaced supercells, with Born charges found by perturbation theory with r²SCAN.", "The strongest bonds set the cubic forces' share, which says little of a loosely held atom.", "The carriers' medians are weighted by the heat that each mode carries, and that of the free path needn't be the product of the other two. These medians follow whichever modes still carry the heat, so more scattering can raise them.", "Branches are counted from the lowest at each wavevector.", "The phonons' mesh has 810 wavevectors, and a listed mode's share of the heat is that of all its equivalent wavevectors together. The modes nearest Γ also stand for the longer waves that the mesh misses, so their shares, and those of the lowest frequencies, depend on the mesh.", "Tunnelling between branches is in the conductivity, and is left out of the shares of the heat and of the medians.", "The grains' walls are taken to scatter every phonon. The values by axis within one grain include tunnelling.", "Wavevectors q are in the reciprocal axes of the conventional cell.", "The vibrations are calculated without spin–orbit coupling, which can shift them with such heavy atoms.", "The remaining notes are on the crystal's structure and ground state.", "In an intermetallic compound, boride, carbide or silicide of a transition metal, the gap in r²SCAN can be too wide as well as too narrow.", "With spin–orbit coupling a gap in r²SCAN is usually too narrow, so it needn't be nearer the real one than the gap without."], "structure": {"cell": {"a": 6.366, "c": 12.704}, "sites": [["Zr", "8c", 0, 0, 0.2454], ["Pt", "8d", 0.2289, 0.25, 0.125], ["Al", "4a", 0, 0, 0], ["Bi", "4b", 0, 0, 0.5]], "relaxed_in": "r²SCAN", "starting_structure": "a calculated one from the Open Quantum Materials Database"}, "values": {"conductivity_W_per_m_K": 9.9, "conductivity_by_axis_W_per_m_K": {"a": 10, "b": 10, "c": 9.2}, "isotopically_pure_conductivity_W_per_m_K": 9.9, "conductivity_in_100_nm_grains_W_per_m_K": 4.4, "conductivity_by_axis_within_one_100_nm_grain_W_per_m_K": {"a": 4.7, "b": 4.7, "c": 4.0}, "frequency_below_which_heat_is_carried_in_100_nm_grains_cm-1": {"50%": 58, "90%": 108}, "percent_of_heat_by_the_lowest_three_branches_in_100_nm_grains": 72, "lattice_thermal_diffusivity_mm2_per_s": 5.4, "isochoric_heat_capacity_MJ_per_m3_K": 1.82, "heat_carriers": {"median_free_path_nm": 120, "median_speed_km_per_s": 2.3, "median_lifetime_ps": 43, "percent_of_heat_capacity_that_carries_half_the_heat": 0.8}, "frequency_below_which_heat_is_carried_cm-1": {"50%": 44, "90%": 82}, "percent_of_heat_by_frequency_cm-1": {"0 to 20": 10, "20 to 40": 36, "40 to 60": 27, "60 to 80": 17, "80 to 100": 5, "100 to 120": 2, "over 120": 4}, "percent_of_heat_by_branch": {"1": 27, "2": 22, "3": 37, "4": 2, "5": 3, "6": 1, "7 to 36": 8}, "modes_that_carry_the_most_heat": [{"branch": 3, "at": "q = (1/9, 0, 0)", "equivalent_wavevectors": 4, "frequency_cm-1": 26, "speed_km_per_s": 4.3, "lifetime_ps": 310, "percent_of_heat": 9.3}, {"branch": 3, "at": "q = (1/9, 0, 1/5)", "equivalent_wavevectors": 8, "frequency_cm-1": 35, "speed_km_per_s": 4.3, "lifetime_ps": 110, "percent_of_heat": 5.1}, {"branch": 3, "at": "q = (0, 0, 1/5)", "equivalent_wavevectors": 2, "frequency_cm-1": 23, "speed_km_per_s": 4.4, "lifetime_ps": 260, "percent_of_heat": 3.4}, {"branch": 1, "at": "q = (1/9, 0, 1/5)", "equivalent_wavevectors": 8, "frequency_cm-1": 18, "speed_km_per_s": 2.3, "lifetime_ps": 220, "percent_of_heat": 2.8}, {"branch": 3, "at": "q = (1/9, 1/9, 1/5)", "equivalent_wavevectors": 8, "frequency_cm-1": 44, "speed_km_per_s": 4.2, "lifetime_ps": 59, "percent_of_heat": 2.4}, {"branch": 3, "at": "q = (1/9, 1/9, 0)", "equivalent_wavevectors": 4, "frequency_cm-1": 37, "speed_km_per_s": 4.3, "lifetime_ps": 86, "percent_of_heat": 2.1}, {"branch": 3, "at": "q = (2/9, 1/9, 1/5)", "equivalent_wavevectors": 16, "frequency_cm-1": 61, "speed_km_per_s": 3.8, "lifetime_ps": 32, "percent_of_heat": 1.8}, {"branch": 2, "at": "q = (1/9, 0, 0)", "equivalent_wavevectors": 4, "frequency_cm-1": 15, "speed_km_per_s": 2.5, "lifetime_ps": 150, "percent_of_heat": 1.5}], "heat_capacity_weighted_anharmonic_linewidth_percent_of_frequency": 0.63, "cubic_forces_at_classical_thermal_displacements_percent_of_harmonic": 13, "four_phonon_percent_of_heat_carrying_phonons_scattering": 3, "tunnelling_percent_of_conductivity": 1}, "ground_state": {"method": "r²SCAN", "program": "dft", "energy_above_hull_meV_per_atom": 0, "magnetic_order": "none"}, "notes_on_the_results": {"notes": ["The conductivity would be 4% higher without four-phonon scattering, and unchanged in the relaxation-time approximation.", "Our own correction for the longest sound waves, which phono3py's mesh samples poorly, gives 13% of the conductivity.", "By the fitted force constants, the lowest optical mode at Γ is 82 cm⁻¹, moving the atoms mostly perpendicular to c, with 54% of its kinetic energy on Bi, 34% on Pt and 11% on Zr; and the lowest mode of the waves that double the cell, at the zone-boundary point q = (0, 0, 1), is 57 cm⁻¹, moving the atoms mostly perpendicular to c, with 45% of its kinetic energy on Pt, 40% on Bi and 14% on Zr. A mode can be low because its atoms are heavy, so these shares needn't show which atom is held most loosely.", "A separate calculation of its harmonic spectrum, by frozen waves, found no imaginary mode at its own wavevectors."]}, "run_times": {"this_property": ["Drawing of randomly displaced supercells: 1 s on 4 vCPUs (AMD EPYC).", "r²SCAN single point, 112 runs: from 10 s (36 atoms, 12 k-points) to 36 s (60 atoms, 16 k-points) on 16 vCPUs (AMD EPYC), summing to 34 min.", "r²SCAN single point, 10 runs (36 atoms, 9 k-points): 23 to 30 s each on 4 vCPUs (AMD EPYC), summing to 4.2 min.", "r²SCAN DFPT permittivity and Born charges with their ground state (12 atoms, 5×5×5 k-mesh, further k-points of its own for the field's response): 30 s on 16 vCPUs (AMD EPYC).", "phono3py and FourPhonon, phonon Boltzmann transport with three-phonon scattering and randomly sampled four-phonon processes, after a fit of force constants to given forces (12 atoms, 810 three-phonon q-points): 4.8 min on 16 vCPUs (AMD EPYC).", "Together these used 11 vCPU-hours."]}}